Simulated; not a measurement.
{"formula": "Ti3Ni4Bi2Sb2", "space_group": "I-42m", "property": "orbital make-up of the electronic states", "method": {"name": "r²SCAN, with Löwdin's projections of the states", "program": "our DFT code", "known_error": "In our tests on 61 crystals, our DFT code and VASP agreed within 0.05 eV on a centre and 1 point on a share nine times in ten, but another choice of orbitals often changes a share by 10 to 60% of itself, and typically moves a centre by 0.1 eV, or by 0.3 for an early metal's d and 0.7 for a metal's p."}, "notes": ["Our DFT code projects the states on free atoms' orbitals, made orthogonal by Löwdin's method, and our own script averages over energy, so counts and shares are approximate.", "A shell's centre is the mean energy of the middle 80% of its filled states, over all its element's atoms, and its marks are the means around their 10% and 90% points. Its count includes its share of the bonds, so a formally empty shell has one too.", "Energies are from the valence-band top, and states are counted down to −12 eV, or −17 for Ti 3d, Bi 6s, Bi 6p, Sb 5s and Sb 5p. A shell may have gaps between its marks, so its centre is a mean and needn't be a level. Weight in a distant band can pull a mark far out, and the centre too.", "The shares of the highest filled and the lowest empty state are means over any states that are degenerate with them. Those within 0.3 eV can differ, since a flatter band nearby can outweigh that state.", "The rest of the states lies in shells that aren't named, such as most elements' outer s, or in no orbital, as between the atoms. Most metals' empty p shells aren't projected on, so their neighbours' counts and shares take in part of that weight.", "These states are calculated without spin–orbit coupling, which would split Bi 6p and Sb 5p."], "caution": "The crystal's structure or ground state is in some doubt; see the notes after the results.", "structure": {"cell": {"a": 5.929, "c": 11.845}, "sites": [["Ti", "2a", 0, 0, 0], ["Ti", "4d", 0, 0.5, 0.25], ["Ni", "8i", 0.2351, 0.2351, 0.134], ["Bi", "4c", 0, 0.5, 0], ["Sb", "4e", 0, 0, 0.2635]], "relaxed_in": "r²SCAN", "starting_structure": "a calculated one from the Open Quantum Materials Database"}, "values": {"filled_shells": {"Ti 3d": {"electrons_per_atom": 2.9, "centre_eV": -1.88, "lower_mark_eV": -4.7, "upper_mark_eV": -0.4}, "Ni 3d": {"electrons_per_atom": 8.9, "centre_eV": -2.22, "lower_mark_eV": -3.5, "upper_mark_eV": -1.2}, "Bi 6s": {"electrons_per_atom": 1.7, "centre_eV": -11.33, "lower_mark_eV": -11.9, "upper_mark_eV": -8.3}, "Bi 6p": {"electrons_per_atom": 3.7, "centre_eV": -3.01, "lower_mark_eV": -5.2, "upper_mark_eV": -0.8}, "Sb 5s": {"electrons_per_atom": 1.6, "centre_eV": -10.07, "lower_mark_eV": -10.6, "upper_mark_eV": -6.5}, "Sb 5p": {"electrons_per_atom": 3.8, "centre_eV": -3.53, "lower_mark_eV": -5.4, "upper_mark_eV": -0.9}}, "shares_within_0.3_eV_of_the_valence_band_top_percent": {"Ti 3d": 60, "Bi 6p": 16, "Ni 3d": 11, "Sb 5p": 4, "the rest": 8}, "shares_within_0.3_eV_of_the_conduction_band_bottom_percent": {"Ti 3d": 55, "Ni 3d": 28, "Sb 5p": 7, "Bi 6p": 5, "the rest": 4}, "shares_of_the_highest_filled_state_percent": {"Ti 3d": 53, "Bi 6p": 29, "Ni 3d": 9, "the rest": 8}, "shares_of_the_lowest_empty_state_percent": {"Ti 3d": 45, "Ni 3d": 36, "Sb 5p": 10, "Bi 6p": 4, "Bi 6s": 1, "the rest": 4}}, "ground_state": {"method": "r²SCAN", "program": "our DFT code", "energy_above_hull_meV_per_atom": 0, "magnetic_order": "none"}, "notes_on_the_results": {"notes": ["The remaining notes are on the crystal's structure and ground state.", "Without spin–orbit coupling, a narrow gap in r²SCAN of a compound of Sb, Te, Hg or Tl can be too wide as well as too narrow."]}, "run_times": {"this_property": ["Our DFT code, r²SCAN single point with density of states (11 atoms, 6×6×6 k-mesh, 11×11×11 k-mesh for the density of states): 25 s on 16 vCPUs (AMD EPYC)."]}}